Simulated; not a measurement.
{"material": "amorphous Ti₀.₈Hf₀.₂O₂ on GaN", "family": "amorphous insulators on GaN and silicon carbide", "design": {"channel": "GaN", "host": "Ti", "guest": "Hf", "share": 0.2, "nitrogen": 0}, "what": "one cell of amorphous Ti₀.₈Hf₀.₂O₂", "formula": "Hf7Ti28O70", "method": "Quenched from the melt with the learned potential PET-MAD, which also gave the vibrations, and relaxed with its cell in r²SCAN (our DFT code). The gap with vibrations is from one snapshot, so its difference from the gap at rest is noisy. A gap is at Γ. It passes over one filled level for every 20 anions, and up to as many empty ones that are spread over fewer than ten atoms. The number of empty levels that are passed over is 1 in r²SCAN, 0 in HSE06, and in dielectric-dependent PBE0 0 at rest and 1 in the snapshot. So those four gaps may not all end on the same level. With no empty level passed over in each, and the same filled ones, the gaps would be 3.31, 4.52, 4.90 and 4.48 eV. Our DFT code is version 0.2.0, and VASP is version 6.6.1, in our patched build r10. PET-MAD gives forces in two ways, as the gradient of its energy and by a quicker direct prediction, which needn't agree with it. This cell was quenched with the gradient, and the glasses in the method's own check against measurements with the direct forces. The optical permittivity is from r²SCAN in VASP.", "check_against_measurements": {"summary": "Barriers for holes were compared with 18 photoemission values from three groups, mostly of simple oxides on GaN. A change of insulator within one group's values was 0.63 eV off, against 1.03 eV for predicting no change, but among the metal oxides alone it was hardly better than predicting no change. Barriers for electrons failed the same check (1.6 eV off, no better than no change), and oxynitrides, the interface's own dipole and the other properties are unchecked.", "properties": {"barrier for holes": {"bar": "missed, with an error in a change of 0.63 eV, where 0.5 was allowed and predicting no change gives 1.03", "least_change_taken_as_resolved": "0.65 eV"}}, "failed": {"barrier for electrons": "an error in a change of 1.63 eV, against a bar of 0.50 and 1.60 for predicting no change"}}, "known_limit": "Against 12 measured cases on GaN and SiC, ten of this method's conduction edges were within about 0.8 eV, as often high as low. MgO's was about 3 eV too low, and that of an oxide of Al and Ti 1.5 eV too high. So a change in the barrier for electrons between insulators was no better than predicting none.", "caveats": ["By our own rule, a cell is partly crystallised if its cations' strongest Bragg peak is over half a perfect crystal's. Glassy ones have 0.15 to 0.4 of it, and some lie between.", "The hybrid's gaps of these glasses can miss those of real films by about 2 eV either way. Silica's is 9.9 eV against a measured 8.9 (Afanas'ev and Stesmans, 2000), and MgO's barriers on GaN are 2.3 eV for holes and 0.1 for electrons, against a measured 1.2 and 2.8 (Supardan and colleagues, 2019)."], "quench_ps": 14.1, "partly_crystallised": false, "density_g_cm3": 4.577, "optical_permittivity_zz": 4.746, "gap_ev": {"r2scan": 3.395, "hse06": 4.517, "dielectric_dependent_pbe0": 4.902, "dielectric_dependent_pbe0_with_vibrations": 4.55}, "cations": {"Hf": {"anions_around": 6.571, "median_bond_angstrom": 2.107}, "Ti": {"anions_around": 5.429, "median_bond_angstrom": 1.914}}, "largest_force_left_ev_angstrom": 0.033, "structure_from_learned_potential": {"lattice_angstrom": [[11.143, 0.0, 0.0], [0.0, 11.143, 0.0], [0.0, 0.0, 11.143]], "sites_fractional": [["O", 0.6453, 0.8155, 0.3783], ["Hf", 0.9741, 0.4811, 0.2065], ["Ti", 0.0445, 0.8675, 0.7735], ["O", 0.8341, 0.4326, 0.5936], ["Ti", 0.1196, 0.9763, 0.0213], ["Ti", 0.3317, 0.1796, 0.4049], ["O", 0.73, 0.2557, 0.4129], ["O", 0.708, 0.9069, 0.5994], ["O", 0.7512, 0.9439, 0.089], ["O", 0.3007, 0.1486, 0.5697], ["O", 0.5071, 0.8005, 0.7359], ["O", 0.9352, 0.7795, 0.6828], ["O", 0.7751, 0.0653, 0.2936], ["Ti", 0.6165, 0.1539, 0.2977], ["O", 0.1002, 0.5125, 0.6098], ["Ti", 0.6362, 0.191, 0.7766], ["Hf", 0.8953, 0.188, 0.368], ["Ti", 0.193, 0.6406, 0.5668], ["Hf", 0.4813, 0.4586, 0.9223], ["Ti", 0.2888, 0.4875, 0.14], ["O", 0.8816, 0.8696, 0.3357], ["O", 0.7601, 0.1983, 0.6685], ["O", 0.0092, 0.8718, 0.1325], ["O", 0.0898, 0.0194, 0.6429], ["O", 0.5571, 0.0119, 0.2271], ["Ti", 0.2166, 0.3378, 0.8818], ["Ti", 0.5225, 0.6523, 0.6718], ["O", 0.186, 0.0932, 0.1072], ["O", 0.6868, 0.6662, 0.6215], ["Ti", 0.4683, 0.9196, 0.3608], ["O", 0.1562, 0.9928, 0.8608], ["O", 0.6662, 0.2394, 0.1573], ["O", 0.0832, 0.7296, 0.476], ["O", 0.4965, 0.1365, 0.6883], ["O", 0.2805, 0.5797, 0.4498], ["Ti", 0.9853, 0.4247, 0.5349], ["O", 0.6125, 0.4577, 0.4852], ["Ti", 0.6556, 0.5696, 0.1585], ["Ti", 0.8905, 0.9714, 0.1978], ["O", 0.2289, 0.643, 0.134], ["O", 0.7989, 0.5057, 0.192], ["O", 0.9547, 0.2958, 0.2268], ["O", 0.1716, 0.7862, 0.6984], ["Ti", 0.3273, 0.7879, 0.7626], ["Ti", 0.112, 0.2222, 0.1843], ["O", 0.3525, 0.9562, 0.7275], ["O", 0.32, 0.7289, 0.9085], ["O", 0.364, 0.3956, 0.7855], ["O", 0.9521, 0.0565, 0.0109], ["Ti", 0.7038, 0.304, 0.0194], ["O", 0.635, 0.459, 0.0288], ["O", 0.9863, 0.2366, 0.7818], ["O", 0.5737, 0.33, 0.6761], ["O", 0.9086, 0.9938, 0.7839], ["O", 0.221, 0.8487, 0.0747], ["Ti", 0.4019, 0.282, 0.6643], ["O", 0.2018, 0.2297, 0.318], ["Ti", 0.9634, 0.4902, 0.9045], ["Ti", 0.6581, 0.6601, 0.4385], ["O", 0.6783, 0.7223, 0.1269], ["O", 0.0422, 0.7972, 0.9217], ["O", 0.5511, 0.5603, 0.8008], ["Ti", 0.0861, 0.731, 0.0837], ["O", 0.112, 0.453, 0.8426], ["O", 0.4386, 0.5862, 0.0591], ["O", 0.8754, 0.3635, 0.981], ["O", 0.0125, 0.6665, 0.2334], ["O", 0.6361, 0.0221, 0.8092], ["O", 0.1446, 0.4071, 0.1702], ["O", 0.9884, 0.4807, 0.3864], ["Hf", 0.438, 0.4949, 0.4177], ["Ti", 0.7411, 0.9463, 0.449], ["Ti", 0.9508, 0.2103, 0.9328], ["O", 0.8667, 0.5732, 0.8127], ["O", 0.3442, 0.6482, 0.6722], ["O", 0.0015, 0.0854, 0.2545], ["O", 0.3806, 0.442, 0.2577], ["O", 0.581, 0.5784, 0.3045], ["O", 0.4985, 0.6473, 0.5039], ["O", 0.0062, 0.5766, 0.0343], ["O", 0.8224, 0.6513, 0.4293], ["O", 0.3208, 0.3879, 0.0046], ["O", 0.3808, 0.3527, 0.52], ["Ti", 0.3678, 0.7493, 0.0667], ["Hf", 0.5346, 0.9615, 0.6423], ["Hf", 0.9322, 0.1171, 0.6507], ["Ti", 0.9573, 0.7244, 0.378], ["O", 0.2566, 0.2087, 0.7832], ["O", 0.8758, 0.0489, 0.4946], ["O", 0.0985, 0.2633, 0.9937], ["O", 0.4965, 0.8503, 0.0136], ["O", 0.5722, 0.2877, 0.9099], ["O", 0.7692, 0.174, 0.9199], ["Ti", 0.2327, 0.0646, 0.7056], ["Hf", 0.7789, 0.9726, 0.9095], ["O", 0.7573, 0.8033, 0.8574], ["O", 0.595, 0.0372, 0.4514], ["Ti", 0.8034, 0.7088, 0.7373], ["O", 0.3448, 0.029, 0.3531], ["Ti", 0.6988, 0.3471, 0.5562], ["Ti", 0.5924, 0.865, 0.1378], ["O", 0.449, 0.8072, 0.2293], ["O", 0.4802, 0.2276, 0.3421], ["O", 0.4386, 0.8798, 0.513], ["O", 0.9869, 0.2545, 0.5188]]}, "structure_after_r2scan": {"lattice_angstrom": [[10.694, -0.278, 0.047], [-0.278, 11.225, 0.045], [0.047, 0.045, 11.22]], "sites_fractional": [["O", 0.6541, 0.8216, 0.3786], ["Hf", 0.971, 0.4708, 0.2107], ["Ti", 0.0297, 0.8617, 0.7932], ["O", 0.8274, 0.4373, 0.6055], ["Ti", 0.141, 0.9834, 0.0353], ["Ti", 0.3179, 0.1814, 0.4074], ["O", 0.7371, 0.2514, 0.4198], ["O", 0.7287, 0.9529, 0.6032], ["O", 0.7642, 0.9505, 0.0937], ["O", 0.274, 0.1452, 0.5684], ["O", 0.5095, 0.8088, 0.7163], ["O", 0.9167, 0.7735, 0.7031], ["O", 0.7875, 0.0768, 0.297], ["Ti", 0.6201, 0.1611, 0.3033], ["O", 0.0985, 0.5197, 0.5991], ["Ti", 0.619, 0.1921, 0.778], ["Hf", 0.9191, 0.2086, 0.3765], ["Ti", 0.1987, 0.6418, 0.5463], ["Hf", 0.4928, 0.4673, 0.9083], ["Ti", 0.2995, 0.4897, 0.1315], ["O", 0.8851, 0.8811, 0.3361], ["O", 0.7507, 0.2012, 0.675], ["O", 0.0304, 0.8744, 0.1529], ["O", 0.0648, 0.9986, 0.6637], ["O", 0.5625, 0.0132, 0.2322], ["Ti", 0.2128, 0.3401, 0.8733], ["Ti", 0.5191, 0.6601, 0.6578], ["O", 0.2177, 0.1066, 0.1071], ["O", 0.6911, 0.6843, 0.6052], ["Ti", 0.4522, 0.9273, 0.3554], ["O", 0.1541, 0.9928, 0.8723], ["O", 0.6571, 0.2458, 0.1616], ["O", 0.095, 0.7463, 0.4712], ["O", 0.4883, 0.143, 0.6651], ["O", 0.2763, 0.5733, 0.4281], ["Ti", 0.9806, 0.4121, 0.5471], ["O", 0.6104, 0.4483, 0.4784], ["Ti", 0.6521, 0.5715, 0.1498], ["Ti", 0.9095, 0.9873, 0.1982], ["O", 0.2447, 0.6456, 0.122], ["O", 0.7943, 0.498, 0.1876], ["O", 0.9503, 0.2842, 0.2017], ["O", 0.158, 0.7843, 0.7204], ["Ti", 0.3237, 0.7927, 0.7581], ["Ti", 0.1167, 0.2241, 0.1724], ["O", 0.3443, 0.9584, 0.7177], ["O", 0.3463, 0.7366, 0.9035], ["O", 0.3623, 0.4051, 0.7748], ["O", 0.9792, 0.0674, 0.0457], ["Ti", 0.6976, 0.3005, 0.0183], ["O", 0.6466, 0.4606, 0.0138], ["O", 0.9823, 0.2008, 0.7881], ["O", 0.5679, 0.3367, 0.683], ["O", 0.8798, 0.9802, 0.8195], ["O", 0.2411, 0.8519, 0.0708], ["Ti", 0.3887, 0.284, 0.6608], ["O", 0.1968, 0.2434, 0.3204], ["Ti", 0.9622, 0.4848, 0.9109], ["Ti", 0.6662, 0.6675, 0.4297], ["O", 0.6997, 0.7231, 0.1388], ["O", 0.0361, 0.7866, 0.9415], ["O", 0.5696, 0.5752, 0.7865], ["Ti", 0.0922, 0.7313, 0.0883], ["O", 0.1022, 0.4465, 0.8277], ["O", 0.465, 0.5935, 0.0543], ["O", 0.8723, 0.351, 0.9756], ["O", 0.0258, 0.6537, 0.2416], ["O", 0.6018, 0.0241, 0.8038], ["O", 0.1507, 0.4092, 0.1691], ["O", 0.9662, 0.413, 0.3861], ["Hf", 0.4379, 0.486, 0.4065], ["Ti", 0.7549, 0.9631, 0.4392], ["Ti", 0.9414, 0.1924, 0.9375], ["O", 0.8541, 0.5595, 0.8252], ["O", 0.336, 0.6559, 0.6604], ["O", 0.0236, 0.0944, 0.2699], ["O", 0.3963, 0.4357, 0.2418], ["O", 0.5855, 0.5815, 0.301], ["O", 0.4991, 0.6388, 0.4944], ["O", 0.0122, 0.5681, 0.0406], ["O", 0.8387, 0.6487, 0.4164], ["O", 0.3237, 0.4027, 0.9918], ["O", 0.3649, 0.3505, 0.5159], ["Ti", 0.3846, 0.754, 0.0633], ["Hf", 0.5312, 0.9719, 0.6254], ["Hf", 0.8973, 0.0861, 0.6625], ["Ti", 0.969, 0.7419, 0.3668], ["O", 0.258, 0.2091, 0.7808], ["O", 0.8989, 0.0561, 0.4858], ["O", 0.102, 0.2682, 0.9897], ["O", 0.5405, 0.8639, 0.0171], ["O", 0.5607, 0.2884, 0.9078], ["O", 0.7538, 0.1606, 0.9312], ["Ti", 0.2172, 0.061, 0.7093], ["Hf", 0.7203, 0.9465, 0.9144], ["O", 0.7268, 0.781, 0.8624], ["O", 0.5898, 0.0353, 0.4477], ["Ti", 0.7829, 0.6859, 0.7504], ["O", 0.3284, 0.0301, 0.3504], ["Ti", 0.6929, 0.3447, 0.5583], ["Ti", 0.6141, 0.8656, 0.1593], ["O", 0.4493, 0.8077, 0.2242], ["O", 0.4795, 0.2285, 0.353], ["O", 0.4267, 0.8752, 0.5045], ["O", 0.9854, 0.2493, 0.551]]}, "run_times": ["r²SCAN and HSE06 on the channel's crystal in our DFT code (4 atoms): 11 s on 16 vCPUs (Intel Xeon).", "melt and quench of the insulator on the channel with PET-MAD, 10 runs (282 atoms): 697 to 2,134 s each on 16 vCPUs (AMD EPYC, Intel Xeon).", "r²SCAN relaxation of the stack in our DFT code, 10 runs (372 atoms): 369 to 894 s each on 16 vCPUs (AMD EPYC).", "melt, quench and vibrations of the glass with PET-MAD, on its energy's gradient, 6 runs (105 atoms): 3,963 to 4,126 s each on 4 vCPUs (AMD EPYC).", "r²SCAN relaxation of the glass in our DFT code, 6 runs (105 atoms): 159 to 551 s each on 16 vCPUs (AMD EPYC, Intel Xeon).", "levels of the glass in our DFT code, once with HSE06 and twice with dielectric-dependent PBE0, 6 runs (105 atoms): 315 to 553 s each on 16 vCPUs (AMD EPYC, Intel Xeon)."]}